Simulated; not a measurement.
{"title": "Br₂ breaking the Si–Si dimer bond of (*Si)₂(*SiBr)SiBr, on Si(100)-(2×1), with one Br on each dimer atom", "sort": "cleavage of a dimer bond", "process": "chemical etching, by neutral molecules or atoms in a vacuum, with no ions, light or solvent", "equation": "(*Si)₂(*SiBr)SiBr + Br₂(g) → (*Si)₂SiBr₂ + *SiBr₂", "notation": "A star marks an atom that is bound to the rest of the solid, a dot a dangling bond, and (g) one molecule or atom in the gas.", "surface": "Si(100)-(2×1), with one Br on each dimer atom.", "molecules": ["Br₂, bromine"], "series": [{"series": "A molecule breaks one of a surface atom's bonds (the proton's relay: none; the surface: Si(100)-(2×1), with one Br on each dimer atom; the site: 1; the bond: to *SiBr (a dimer bond); the atom's end groups: Br; the atom's bonds to the solid: 3)", "what_changes": "the etchant", "here": "Br₂"}, {"series": "A molecule breaks one of a surface atom's bonds (the etchant: Br₂; the proton's relay: none; the surface: Si(100)-(2×1), with one Br on each dimer atom; the site: 1; the atom's end groups: Br; the atom's bonds to the solid: 3; the kind of bond: one to the solid)", "what_changes": "the bond", "here": "to *SiBr (a dimer bond)"}, {"series": "A molecule breaks one of a surface atom's bonds (the etchant: Br₂; the proton's relay: none; the atom's end groups: Br; the atom's bonds to the solid: 3; the kind of bond: one to the solid)", "what_changes": "the surface and its site, and where an atom has unlike bonds the one that breaks", "here": "Si(100)-(2×1), with one Br on each dimer atom; site 1; (*Si)₂(*SiBr)SiBr; bond to *SiBr (a dimer bond)"}, {"series": "A molecule breaks one of a surface atom's bonds (the etchant: Br₂; the proton's relay: none; the surface: Si(100)-(2×1), with one Br on each dimer atom; the site: 1; the atom's end groups at first: Br; the kind of bond: one to the solid; the earlier steps' gas: Br₂)", "what_changes": "the number of earlier steps on that atom, and where an atom has unlike bonds the one that breaks", "here": "0, (*Si)₂(*SiBr)SiBr, bond to *SiBr (a dimer bond)"}, {"series": "A molecule breaks one of a surface atom's bonds (the etchant: X₂; the proton's relay: none; the surface: Si(100)-(2×1), with one X on each dimer atom; the site: 1; the bond: to *SiX (a dimer bond); the atom's end groups: X; the atom's bonds to the solid: 3)", "what_changes": "the halogen X", "here": "Br"}], "method": {"slab": "The slab was cut from the bulk crystal, with 7 atomic layers and an H-capped back. The lowest 2 layers and their H are held. For this record DFT relaxed all but the 32 held atoms of the slab's 80 (Si₅₆H₁₆Br₈), in a periodic cell of 10.87 by 10.87 Å at 90° (1.18 nm²) that is 30 Å high.", "dft": "Plane-wave PAW DFT, with a cutoff of 510 eV (around which the plane waves fade out), a 2×2 mesh of k-points shifted from Γ by 0.5 and 0.5 of a step, Gaussian smearing of 0.01 eV and a dipole correction. Each gas is one molecule in a box, at the same cutoff. Structures were converged on r²SCAN+rVV10's own forces, to 0.03 eV/Å unless a doubt says otherwise, by our optimiser, in which a learned potential only chooses the next point. Each energy is then a single point with a search for lower electronic states, magnetic ones included. The values in HSE06-D3(BJ), rev-vdW-DF2 and RPBE are such single points on r²SCAN+rVV10's structures, and not those methods' own minima or saddles. RPBE has no dispersion term, so can put a state that dispersion binds, as it does a large adsorbed molecule, far too high.", "search": "Paths were searched with the potential PET-MAD (PET-MAD-S 1.6, learned from r²SCAN without spin), with D3(BJ) added. From 1 choice of reacting atoms it relaxed 96 poses with the bonds half made, tried to climb from 3 of them to saddles, and drove the bonds from 10 other starts, and found 9 paths, repeats included. 4 of the lowest paths were then tried in DFT. The record gives one that runs downhill from the gas if there is one, and otherwise the lowest, preferring those without side reactions. Each saddle has a negative curvature in DFT, and was followed down on both sides. A lower path, or another reaction altogether, may exist. Any barrier between the gas and the path's start wasn't searched for in DFT. Beside those counts, a second search from 22 new starts, with another learned potential, offered DFT two further paths. The path that is given came from it. Paths that begin after some other reaction were refused. That was so for 2 of the first search's tries, so another reaction may come first. The lowest product was also sought by a second search, from new starts.", "clusters": "A value “on a cluster” is the slab's in HSE06-D3(BJ), plus the named method's less HSE06-D3(BJ)'s on H12Br4Si9, which is cut from each structure around the reacting atoms, with H on its 12 cut bonds. A gas is its own cluster. Those runs are the DFT code's, all-electron and scalar-relativistic, with the functionals in x2c-TZVPPall with added diffuse functions, and with no counterpoise correction. Whatever the cluster leaves out, such as most of a molecule's binding by dispersion, stays the hybrid's. As a test of the cut, the change from r²SCAN+rVV10 to HSE06-D3(BJ) in the barrier differs by 0.02 eV between cluster and slab, or 3% of that value.", "zero_point_terms": "They are harmonic, from the vibrations of 10 atoms at and around the reacting bonds, with all the others held.", "warnings": "The optimiser's points go through the program's interface for dynamics, which can warn of a trajectory's energy whenever the search jumps to an unrelated structure. A real change of electronic state at a given structure shows against its single point, and is then listed as a doubt."}, "known_errors": ["Where 17 saddles from the same search were set against experiments, mostly for small molecules on silicon and metals, r²SCAN+rVV10's energy from the gas was off by 0.38 eV on average (70% of their mean size), and too low in 16. Against seven measured activation energies of eliminations from silanes, halodisilanes and germanes in the gas, r²SCAN+rVV10 with zero-point terms was off by 0.18 eV on average (8%), and missed our mark on the changes between like reactions (0.28 eV off, or about 100% of their mean size). On those molecules ωB97M-V (7%) and CCSD(T) (5%) met our marks. The highest step of one atom's removal didn't predict the measured activation energies of eight whole etches of Si and SiO₂, and missed our mark. Three of those, all by halogens or their atoms, had a stage for which no path to a stable product was found, and the other five were off by 0.8 eV on average (about 80%).", "In a random 44 steps with a whole barrier, a harder search from another seed moved that by a mean 0.04 eV (3%), and lowered no highest saddle by over 0.05 eV, but in two it found only a barrier 0.3 or 0.5 eV (5 or 48%) higher. Of eight with a partial or stray path, it lowered one by 1.05 eV (75% of those barriers' mean). Of 11 with no barrier, it gave a saddle in one. ", "Energies are electronic ones, extrapolated to no smearing, with no zero-point, thermal or entropy terms and no spin–orbit coupling. They hold for this slab and coverage, and the slab's size wasn't varied for this case."], "doubts": ["In this step both of the molecule's halves form new bonds. A step in which one atom is taken and the rest escapes as a radical wasn't searched, and may be easier.", "Some of these results are doubtful; see the notes after them."], "reacting_bonds": {"mechanism_searched": "The reacting Si atom gains Br, and the Si atom from which it parts gains Br.", "site_and_mechanism": "directly", "bonds_to_form": ["Si49–Br81", "Si52–Br82"], "bonds_to_break": ["Br81–Br82", "Si49–Si52"]}, "outcome": "Two saddles were found on the path.", "values": [{"quantity": "barrier", "definition": "The energy of saddle 1 less that of the path's start. It's the path's largest rise from a minimum to a later saddle. Each method takes its own largest such value, among the sound states that it calculated, so in rev-vdW-DF2 and RPBE it's from the path's start to saddle 2.", "eV": {"r²SCAN+rVV10": 0.98, "HSE06-D3(BJ)": 1.01, "rev-vdW-DF2": 0.94, "RPBE": 2.04, "ωB97M-V on a cluster": 1.18}, "agreement": "The slab's 3 methods with dispersion span 0.07 eV, or 7% of r²SCAN+rVV10's value.", "zero_point_term_to_add_eV": {"r²SCAN+rVV10": -0.01}}, {"quantity": "saddle's energy from the gas", "definition": "The energy of saddle 1 less that of the reactants apart. It's negative where the saddle lies below the gas's level. Each method takes its own largest such value, among the sound states that it calculated, so in rev-vdW-DF2 and RPBE it's from the reactants apart to saddle 2.", "eV": {"r²SCAN+rVV10": 0.74, "HSE06-D3(BJ)": 0.73, "rev-vdW-DF2": 0.71, "RPBE": 2.15, "ωB97M-V on a cluster": 0.96}, "agreement": "The slab's 3 methods with dispersion agree on the sign, and span 0.03 eV, or 4% of r²SCAN+rVV10's value. RPBE, without dispersion, has the same sign as r²SCAN+rVV10.", "zero_point_term_to_add_eV": {"r²SCAN+rVV10": 0.0}}, {"quantity": "reverse barrier", "definition": "The energy of saddle 1 less that of the path's end. It's the largest such rise on the way back from the path's end. Each method takes its own largest such value, among the sound states that it calculated, so in rev-vdW-DF2 and RPBE it's from the path's end to saddle 2.", "eV": {"r²SCAN+rVV10": 0.66, "HSE06-D3(BJ)": 0.79, "rev-vdW-DF2": 0.56, "RPBE": 0.34, "ωB97M-V on a cluster": 1.02}, "agreement": "The slab's 3 methods with dispersion span 0.23 eV, or 35% of r²SCAN+rVV10's value.", "zero_point_term_to_add_eV": {"r²SCAN+rVV10": -0.02}}, {"quantity": "largest rise", "definition": "Each method's own largest rise from one state to a later one, between the reactants and the products, among the states that it calculated. In r²SCAN+rVV10 it's from the path's start to saddle 1.", "eV": {"r²SCAN+rVV10": 0.98, "HSE06-D3(BJ)": 1.01, "rev-vdW-DF2": 0.94, "RPBE": 2.15, "ωB97M-V on a cluster": 1.18}, "agreement": "The slab's 3 methods with dispersion span 0.07 eV, or 7% of r²SCAN+rVV10's value.", "zero_point_term_to_add_eV": {"r²SCAN+rVV10": -0.01}}, {"quantity": "adsorption energy", "definition": "The energy of the path's start less that of the reactants apart. It's negative where the gas binds, before it reacts. Only places near the reacting sites were searched.", "eV": {"r²SCAN+rVV10": -0.25, "HSE06-D3(BJ)": -0.28, "rev-vdW-DF2": -0.23, "RPBE": 0.12, "ωB97M-V on a cluster": -0.22}, "agreement": "The slab's 3 methods with dispersion agree on the sign, and span 0.05 eV, or 20% of r²SCAN+rVV10's value. RPBE, without dispersion, has the opposite sign to r²SCAN+rVV10.", "zero_point_term_to_add_eV": {"r²SCAN+rVV10": 0.01}}, {"quantity": "reaction energy", "definition": "The energy of the path's end less that of the reactants apart. It's negative where the step releases energy. The product is the minimum in which this path ends, and may not be the lowest.", "eV": {"r²SCAN+rVV10": 0.07, "HSE06-D3(BJ)": -0.06, "rev-vdW-DF2": 0.16, "RPBE": 1.81, "ωB97M-V on a cluster": -0.06}, "agreement": "The slab's 3 methods with dispersion disagree on the sign, and span 0.22 eV. RPBE, without dispersion, has the same sign as r²SCAN+rVV10. ωB97M-V on a cluster has the opposite sign to r²SCAN+rVV10.", "zero_point_term_to_add_eV": {"r²SCAN+rVV10": 0.02}}], "rate_constants": {"about": "log₁₀ of rates in s⁻¹ over one saddle at one site, by harmonic transition-state theory. Each takes its method's energies, and r²SCAN+rVV10's quantum vibrations of the atoms that the zero-point terms cover, with those under 50 cm⁻¹ raised to that. The spread is that of the methods with dispersion. It isn't the whole error, since tunnelling, other paths, anharmonic motion and the other atoms' entropy are left out. None is given where a barrier is too low for the theory, or from a molecule that the method binds by under 3kT. They haven't been checked against measurements, and aren't rates of growth or etching.", "tables": [{"of": "From the gas over saddle 1. It's for a free site and an ideal gas at 1 Torr, and holds while adsorbed molecules mostly desorb again. None is given where they would mostly fill the site. In rev-vdW-DF2 and RPBE another of the path's rises is larger, so there the step can be slower than this.", "rates": [{"celsius": 25, "log10_per_second": {"r²SCAN+rVV10": -11.3, "HSE06-D3(BJ)": -11.1, "rev-vdW-DF2": -10.3, "RPBE": -27.8, "ωB97M-V on a cluster": -15.1}, "spread_in_decades": 4.8}, {"celsius": 250, "log10_per_second": {"r²SCAN+rVV10": -5.6, "HSE06-D3(BJ)": -5.5, "rev-vdW-DF2": -5.0, "RPBE": -15.0, "ωB97M-V on a cluster": -7.8}, "spread_in_decades": 2.8}, {"celsius": 600, "log10_per_second": {"r²SCAN+rVV10": -2.5, "HSE06-D3(BJ)": -2.4, "rev-vdW-DF2": -2.1, "RPBE": -8.1, "ωB97M-V on a cluster": -3.8}, "spread_in_decades": 1.7}]}, {"of": "From the path's start over saddle 1. The molecule can desorb instead, so this doesn't rank gases by how readily they react. In rev-vdW-DF2 another of the path's rises is larger, so there the step can be slower than this.", "rates": [{"celsius": 25, "log10_per_second": {"r²SCAN+rVV10": -4.6, "HSE06-D3(BJ)": -5.0, "rev-vdW-DF2": -3.2, "RPBE": null, "ωB97M-V on a cluster": -7.9}, "spread_in_decades": 4.7}, {"celsius": 250, "log10_per_second": {"r²SCAN+rVV10": 2.5, "HSE06-D3(BJ)": 2.3, "rev-vdW-DF2": 3.3, "RPBE": null, "ωB97M-V on a cluster": 0.6}, "spread_in_decades": 2.7}, {"celsius": 600, "log10_per_second": {"r²SCAN+rVV10": 6.3, "HSE06-D3(BJ)": 6.1, "rev-vdW-DF2": null, "RPBE": null, "ωB97M-V on a cluster": null}}]}, {"of": "Backwards from the path's end over saddle 1. In rev-vdW-DF2 another of the path's rises is larger, so there the step can be slower than this.", "rates": [{"celsius": 25, "log10_per_second": {"r²SCAN+rVV10": 2.1, "HSE06-D3(BJ)": 0.0, "rev-vdW-DF2": 4.5, "RPBE": null, "ωB97M-V on a cluster": -4.0}, "spread_in_decades": 8.5}, {"celsius": 250, "log10_per_second": {"r²SCAN+rVV10": 6.9, "HSE06-D3(BJ)": 5.7, "rev-vdW-DF2": 8.3, "RPBE": null, "ωB97M-V on a cluster": 3.4}, "spread_in_decades": 4.9}, {"celsius": 600, "log10_per_second": {"r²SCAN+rVV10": 9.4, "HSE06-D3(BJ)": 8.7, "rev-vdW-DF2": 10.3, "RPBE": null, "ωB97M-V on a cluster": 7.4}, "spread_in_decades": 2.9}]}]}, "notes": ["Where two minima follow each other on the path, the saddle between them wasn't located. They can differ in conformation or in bonding.", "A separate search over sites and conformers found no product of this equation alone that lies more than 0.05 eV below this path's."], "states": {"about": "All of these are r²SCAN+rVV10's, unless a key names another method. An atom's number is its place in the cell, and a bonded neighbour is any atom within about 1.3 times the sum of the covalent radii, which at a saddle can be a mere contact. Energies count from the surface before the step, with any arriving gas far away. An imaginary wavenumber is from DFT's curvature along a direction that the optimiser's model gave, so its size is a lower limit. Bader's charges are left out where their basins were doubtful, and on a slab with covalent bonds between like atoms, where their signs can mislead. Löwdin's are on another scale, and are too positive by the electrons that their orbitals miss, as their mean shows. A slab's gap and edges are those of the whole thin slab at its k-points, surface states and underside included, so they aren't the material's own. Those points omit Γ, so they can overstate even the slab's gap, and serve only to compare states. Where a molecule has no bound empty level, its LUMO is a state of its box. The dipole is the whole cell's, and is positive where its positive end is on top.", "in_order": [{"state": "the surface before the step", "is": "a minimum", "lengths_Å": {"Si49–Si52": 2.42}, "bonded_neighbours_Å": {"Si49": "Br73 2.22, Si48 2.35, Si41 2.35, Si52 2.42", "Si52": "Br76 2.22, Si43 2.35, Si44 2.35, Si49 2.42"}, "loewdin_charges_e": {"Si49": 0.29, "Si52": 0.29, "mean of all atoms": 0.04}, "gap_eV": {"r²SCAN+rVV10": 1.48, "HSE06-D3(BJ)": 1.93}, "band_edges_from_the_vacuum_eV": {"r²SCAN+rVV10": {"highest_filled": -5.95, "lowest_empty": -4.47}, "HSE06-D3(BJ)": {"highest_filled": -6.26, "lowest_empty": -4.34}}, "dipole_e_Å": -0.51}, {"state": "the arriving gas", "is": "a molecule of Br₂", "lengths_Å": {"Br81–Br82": 2.29}, "bonded_neighbours_Å": {"Br81": "Br82 2.29", "Br82": "Br81 2.29"}, "loewdin_charges_e": {"Br81": 0.03, "Br82": 0.03, "mean of all atoms": 0.03}, "homo_lumo_gap_eV": {"r²SCAN+rVV10": 2.65, "HSE06-D3(BJ)": 3.71}}, {"state": "the path's start", "is": "a minimum", "energy_eV": -0.25, "lengths_Å": {"Si49–Br81": 5.02, "Si52–Br82": 6.97, "Br81–Br82": 2.31, "Si49–Si52": 2.42}, "bonded_neighbours_Å": {"Si49": "Br73 2.22, Si48 2.35, Si41 2.35, Si52 2.42", "Si52": "Br76 2.24, Si44 2.36, Si43 2.36, Si49 2.42", "Br81": "Br82 2.31", "Br82": "Br81 2.31"}, "loewdin_charges_e": {"Si49": 0.29, "Si52": 0.28, "Br81": 0.02, "Br82": -0.01, "mean of all atoms": 0.04}, "gap_eV": {"r²SCAN+rVV10": 1.48, "HSE06-D3(BJ)": 1.93}, "dipole_e_Å": -0.66}, {"state": "saddle 1", "is": "a saddle", "energy_eV": 0.74, "lengths_Å": {"Si49–Br81": 2.93, "Si52–Br82": 5.18, "Br81–Br82": 2.38, "Si49–Si52": 2.59}, "angles_deg": {"Br82–Br81–Si49": 154, "Si52–Si49–Br81": 64, "Br81–Br82–Si52": 14, "Si49–Si52–Br82": 75}, "imaginary_wavenumber_per_cm": 49, "bonded_neighbours_Å": {"Si49": "Br73 2.23, Si41 2.35, Si48 2.36, Si52 2.59", "Si52": "Br76 2.23, Si44 2.35, Si43 2.36, Si49 2.59", "Br81": "Br82 2.38", "Br82": "Br81 2.38"}, "loewdin_charges_e": {"Si49": 0.28, "Si52": 0.28, "Br81": 0.04, "Br82": -0.08, "mean of all atoms": 0.04}, "gap_eV": {"r²SCAN+rVV10": 1.16, "HSE06-D3(BJ)": 1.67}, "dipole_e_Å": -0.61}, {"state": "intermediate 1", "is": "a minimum", "energy_eV": 0.36, "lengths_Å": {"Si49–Br81": 2.42, "Si52–Br82": 4.13, "Br81–Br82": 2.78, "Si49–Si52": 3.39}, "other_bonds_since_the_reactants": "Si52–Br81 formed"}, {"state": "intermediate 2", "is": "a minimum", "energy_eV": 0.36, "lengths_Å": {"Si49–Br81": 2.43, "Si52–Br82": 4.12, "Br81–Br82": 2.79, "Si49–Si52": 3.4}, "other_bonds_since_the_reactants": "Si52–Br81 formed"}, {"state": "saddle 2", "is": "a saddle", "energy_eV": 0.69, "lengths_Å": {"Si49–Br81": 2.39, "Si52–Br82": 3.29, "Br81–Br82": 2.95, "Si49–Si52": 3.71}, "angles_deg": {"Br82–Br81–Si49": 166, "Si52–Si49–Br81": 38, "Br81–Br82–Si52": 44, "Si49–Si52–Br82": 98}, "imaginary_wavenumber_per_cm": 74, "bonded_neighbours_Å": {"Si49": "Br73 2.20, Br81 2.39, Si41 2.32, Si48 2.33", "Si52": "Br76 2.22, Br81 2.34, Si43 2.33, Si44 2.39", "Br81": "Si52 2.34, Si49 2.39", "Br82": "none"}, "loewdin_charges_e": {"Si49": 0.39, "Si52": 0.48, "Br81": 0.2, "Br82": -0.57, "mean of all atoms": 0.04}, "gap_eV": {"r²SCAN+rVV10": 0.89, "HSE06-D3(BJ)": 1.4}, "dipole_e_Å": -0.96}, {"state": "the path's end", "is": "a minimum", "energy_eV": 0.07, "lengths_Å": {"Si49–Br81": 2.31, "Si52–Br82": 2.32, "Br81–Br82": 3.16, "Si49–Si52": 3.96}, "bonded_neighbours_Å": {"Si49": "Br73 2.19, Br81 2.31, Si48 2.31, Si41 2.33", "Si52": "Br82 2.32, Br76 2.36, Br81 2.53, Si43 2.40, Si44 2.44", "Br81": "Si49 2.31, Si52 2.53", "Br82": "Si52 2.32"}, "loewdin_charges_e": {"Si49": 0.47, "Si52": 0.51, "Br81": 0.04, "Br82": -0.22, "mean of all atoms": 0.04}, "gap_eV": {"r²SCAN+rVV10": 1.41, "HSE06-D3(BJ)": 1.85}, "dipole_e_Å": -0.47, "other_bonds_since_the_reactants": "Si52–Br81 formed"}]}, "structures": {"about": "Positions in Å of the reacting groups and the atoms that hold them, with the vacuum along +z. The minima and saddles are r²SCAN+rVV10's. The slab is periodic in its plane, so two bonded atoms may be printed a cell apart.", "the path's start": "Si41 4.15 6.73 13.73; Si43 4.01 1.43 13.72; Si44 6.73 4.14 13.72; Si48 1.42 4.01 13.72; Si49 3.21 4.94 14.92; Si52 4.92 3.24 14.93; Br73 2.64 5.47 17.00; Br76 5.42 2.67 17.04; Br81 5.44 4.82 19.42; Br82 5.73 6.39 21.09", "saddle 1": "Si41 4.18 6.72 13.73; Si43 3.96 1.45 13.65; Si44 6.72 4.18 13.73; Si48 1.45 3.96 13.65; Si49 3.15 4.98 14.93; Si52 4.98 3.15 14.93; Br73 1.77 5.97 16.38; Br76 5.97 1.78 16.39; Br81 4.77 4.77 17.36; Br82 5.42 5.43 19.56", "saddle 2": "Si41 4.18 6.75 13.68; Si43 3.93 1.44 13.67; Si44 6.83 4.06 13.86; Si48 1.37 4.00 13.61; Si49 2.84 5.28 14.88; Si52 5.39 2.59 15.09; Br73 1.79 6.45 16.41; Br76 5.60 0.64 16.13; Br81 4.19 4.07 16.45; Br82 6.33 3.07 18.20", "the path's end": "Si41 4.19 6.72 13.66; Si43 3.99 1.45 13.77; Si44 6.78 4.03 13.88; Si48 1.32 4.00 13.54; Si49 2.75 5.31 14.81; Si52 5.51 2.51 15.30; Br73 1.68 6.55 16.26; Br76 5.49 0.29 16.09; Br81 3.66 3.88 16.37; Br82 6.60 3.12 17.25"}, "notes_on_the_results": {"doubts": ["In the path's end Br81 bridges Si49 and Si52, which the equation doesn't show."]}, "run_times": ["search for the step's paths with the learned potential PET-MAD and D3(BJ) (82 atoms): 1,512 s on 16 vCPUs (AMD EPYC).", "starts for a second search with the learned potential PET-MAD and D3(BJ) (82 atoms): 152 s on 8 vCPUs (AMD EPYC).", "searches for saddles and their ends with a learned potential, and not DFT (82 atoms): 257 s on one shared H100.", "single points on a second search's paths with the learned potential PET-MAD and D3(BJ) (82 atoms): 53 s on 4 vCPUs (AMD EPYC).", "r²SCAN+rVV10 relaxation, with the learned potential PET-MAD choosing the steps, 7 runs (80 to 82 atoms): 34 to 48 s each on 16 vCPUs (AMD EPYC, Intel Xeon).", "r²SCAN+rVV10 single point, with a search for lower electronic states, 13 runs (80 to 82 atoms): 53 to 82 s each on 16 vCPUs (AMD EPYC).", "r²SCAN+rVV10 relaxation of a molecule in the DFT code, with the learned potential PET-MAD choosing the steps (2 atoms): 9 s on 8 vCPUs (AMD EPYC).", "r²SCAN+rVV10 single point of a molecule in the DFT code, with a search for lower electronic states (2 atoms): 12 s on 8 vCPUs (AMD EPYC).", "r²SCAN+rVV10 search for saddles and their ends in the DFT code, with the learned potential PET-MAD choosing the steps (82 atoms): 1,367 s on 16 vCPUs (AMD EPYC).", "search for the lowest product with the learned potential PET-MAD and D3(BJ) (82 atoms): 199 s on 16 vCPUs (AMD EPYC).", "first guesses at the step's saddles with the learned potential PET-MAD and D3(BJ) (82 atoms): 165 s on 16 vCPUs (AMD EPYC).", "relaxations with a learned potential, and not DFT (82 atoms): 55 s on one shared H100.", "checks of the proposed structures with the learned potential PET-MAD and D3(BJ) (82 atoms): 16 s on 8 vCPUs (AMD EPYC).", "rev-vdW-DF2 single point of a molecule in the DFT code, with a search for lower electronic states (2 atoms): 9 s on 8 vCPUs (AMD EPYC).", "RPBE single point of a molecule in the DFT code, with a search for lower electronic states (2 atoms): 5 s on 8 vCPUs (AMD EPYC).", "HSE06-D3(BJ) single point of a molecule in the DFT code, with a search for lower electronic states (2 atoms): 8 s on 8 vCPUs (AMD EPYC).", "rev-vdW-DF2 single point, with a search for lower electronic states (80 atoms): 42 s on 16 vCPUs (AMD EPYC).", "RPBE single point, with a search for lower electronic states (80 atoms): 29 s on 16 vCPUs (AMD EPYC).", "HSE06-D3(BJ) single point, with a search for lower electronic states (80 atoms): 16 s on one H200.", "rev-vdW-DF2 single points on 4 structures in the DFT code, with a search for lower electronic states (82 atoms): 169 s on 16 vCPUs (AMD EPYC).", "RPBE single points on 4 structures in the DFT code, with a search for lower electronic states (82 atoms): 135 s on 16 vCPUs (AMD EPYC).", "HSE06-D3(BJ) single points on 4 structures in the DFT code, with a search for lower electronic states (82 atoms): 57 s on one H200.", "r²SCAN+rVV10 force constants by finite differences in the DFT code, 5 runs (80 to 82 atoms): 297 to 402 s each on 16 vCPUs (AMD EPYC).", "r²SCAN+rVV10 force constants by finite differences in the DFT code (2 atoms): 21 s on 8 vCPUs (AMD EPYC).", "single points of a molecule or a capped cluster in HSE06-D3(BJ), ωB97M-V, r²SCAN+rVV10, in a triple-zeta basis, in the DFT code, 6 runs (2 to 25 atoms): 4 to 77 s each on 8 vCPUs (AMD EPYC, Intel Xeon)."]}